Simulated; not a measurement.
{"formula": "In4BiTe2", "space_group": "C2/m", "property": "plasma frequency and Fermi velocity", "method": {"name": "r²SCAN+rVV10", "program": "The DFT code and BoltzTraP2 26.3.1", "known_error": "In our tests on 28 metals, its plasma frequencies missed the measured ones by 13% in the median and were mostly too high, most of all in the magnets Fe and FeSn, at 1.7 and 2.6 times the measured."}, "notes": ["BoltzTraP2 interpolated the bands from 6132 irreducible k-points. The sums over the Fermi surface are at 300 K, without spin–orbit coupling. The plasma frequency is Drude's, unscreened. All electrons are taken to have one mean free path λ, which isn't calculated. Correlations that make electrons heavier are left out."], "structure": {"cell": {"a": 16.493, "b": 4.419, "c": 6.954, "beta": 115.64}, "sites": [["In", "4i", 0.0809, 0, 0.4784], ["In", "4i", 0.3535, 0, 0.9328], ["Bi", "2a", 0, 0, 0], ["Te", "4i", 0.2993, 0, 0.3112]], "relaxed_in": "r²SCAN+rVV10", "starting_structure": "a calculated one from the Alexandria database"}, "values": {"plasma_frequency_eV": 3.63, "rms_fermi_velocity_1e5_m_per_s": 7.16, "resistivity_times_mean_free_path_1e-16_ohm_m2": 28.3, "lowest_plasma_frequency_eV": 2.22, "highest_plasma_frequency_eV": 4.23, "resistivity_times_mean_free_path_along_best_axis_1e-16_ohm_m2": 21.6, "resistivity_times_mean_free_path_along_worst_axis_1e-16_ohm_m2": 63.8}, "ground_state": {"method": "r²SCAN+rVV10", "program": "dft", "energy_above_hull_meV_per_atom": 105, "magnetic_order": "none"}, "notes_on_the_results": {"notes": ["The plasma frequency is 4.23 eV along b, 4.09 at 9° from the normal to the bc plane and 2.22 at 9° from c, with a root mean square of 3.63. On their own k-mesh, these sums have 0.32 states per eV and atom at the Fermi level.", "The resistivity times λ is 21.6 × 10⁻¹⁶ Ω m² along b, 22.6 at 9° from the normal to the bc plane and 63.8 at 9° from c, with a harmonic mean of 28.3."]}, "run_times": {"this_property": ["r²SCAN+rVV10 single point with band energies, 11 runs (7 atoms, 192 k-points): from 10 s (bands at 783 k-points) to 60 s (bands at 2,071 k-points) on 16 vCPUs (AMD EPYC), summing to 4.6 min.", "BoltzTraP2, band interpolation and Boltzmann transport, 4 runs (7 atoms, 4 bands): from 5 s (109 irreducible k-points) to 22 s (2,071 irreducible k-points) on 4 vCPUs (AMD EPYC), summing to 40 s.", "BoltzTraP2, band interpolation and Boltzmann transport (7 atoms, 4 bands, 6,132 irreducible k-points): 2.6 min on 32 vCPUs (AMD EPYC).", "Together these used 2.7 vCPU-hours."]}}